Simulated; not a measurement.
{"formula": "Sc2HfVO6", "space_group": "R3", "property": "magnetocrystalline anisotropy and orbital moments", "method": {"name": "r²SCAN with spin–orbit coupling, in the projected form, by second variation", "program": "dft", "known_error": "On insulators with first-row d³ or high-spin d⁵ ions in our tests, it missed the measured anisotropy by up to 0.35 meV per magnetic atom. On eight of those in the DFT code, second variation missed by up to 0.13 meV, which was half of that crystal's measured value, and gave the wrong sign for one with a tiny anisotropy. r²SCAN has no unique form for spins that can tilt. On 60 random magnets with small cells, in the DFT code but with older PAW data and coarser k-meshes, the spin–orbit part in its multicollinear form, which we trust less, differed from the projected form's by a median of 21%, and had the other sign for 6. In the projected form, second variation came within 10% of self-consistent runs for 56 of the 58 of those that had both."}, "notes": ["These values belong to the calculated collinear order, which may well not be the real one, and another order would have others.", "Spin–orbit coupling is added to the collinear state by second variation. In r²SCAN the spin moments within atomic spheres are V ±2.16 μB. This calculation leaves out the U, so its moments and gap differ from the ground state's. Without spin–orbit coupling, and on a rough k-mesh, the gap is about 1.6 eV.", "With so heavy an element, second variation can be a third off a self-consistent result.", "The anisotropy is for 0 K, and includes the dipolar energy. We haven't tested the orbital moments against measurements.", "The remaining notes are on the crystal's structure and ground state.", "In our tests on oxides, the gap in r²SCAN with a U missed measured ones by 0.5 eV on average, and was about as often too wide as too narrow.", "r²SCAN+U can choose the wrong magnetic order, or give one to a crystal that really has none."], "caution": "Some of these results are doubtful; see the notes after them.", "structure": {"cell": {"a": 5.333, "c": 14.326}, "sites": [["Sc", "3a", 0, 0, 0], ["Sc", "3a", 0, 0, 0.4956], ["Hf", "3a", 0, 0, 0.2076], ["V", "3a", 0, 0, 0.7025], ["O", "9b", 0.0061, 0.7091, 0.1052], ["O", "9b", 0.0312, 0.3581, 0.2695]], "relaxed_in": "r²SCAN+U (U = 1 eV on V)", "starting_structure": "a calculated one from the Alexandria database"}, "values": {"anisotropy_constant_MJ_per_m3": 0.013, "anisotropy_energy_meV_per_magnetic_atom": 0.0094, "easy_axis": "[0.84 0.70 1]", "hard_axis": "[1 0.66 −0.09]", "direction_is_clear_of_the_known_error": false, "orbital_moments_μB": {"spins along [0.84 0.70 1]": {"V": -0.031}, "spins along [−0.26 1 −0.02]": {"V": -0.028}}}, "ground_state": {"method": "r²SCAN+U", "program": "dft", "energy_above_hull_meV_per_atom": 47, "magnetic_order": "antiferromagnetic"}, "notes_on_the_results": {"notes": ["In the calculated order, spins are opposed in 2/3 of the V–V pairs at 5.33 Å and in 2/3 at 5.68 Å. The real crystal's pattern can be another.", "The easiest direction comes out as [0.84 0.70 1]. Spins along [−0.26 1 −0.02] cost 0.0094 meV per magnetic atom more, and along [1 0.66 −0.09], the hardest, 0.0205. The barrier between the first two is K = 0.0129 MJ/m³. K is less than semilocal functionals usually miss by in an insulator, so which direction is easier isn't settled. The order has less symmetry than the crystal, and this is for the domain whose spins are reversed by the shortest step along [110] and kept by that along b.", "In meV per magnetic atom, the energy along [−0.26 1 −0.02] less that along [0.84 0.70 1] is made of +0.0117 from spin–orbit coupling in second variation and −0.0022 from the dipolar fields between the atoms (without a sample's shape). Half the change in each element's spin–orbit energy is Sc −0.0001, Hf +0.0027, V +0.0092, O −0.0002. That splits what two elements cause together equally between them, and would add up to the first part if second order were exact.", "Orbital moments are means over a site's atoms, projected on orthogonalised (Löwdin) atomic orbitals, in second variation, and positive where parallel to the atom's spin.", "The dipolar part is summed over the spin density of the run without spin–orbit coupling. It leaves out each atom's field on itself, taking an atom to be all the points that lie nearest to it. With touching spheres as the atoms, it would be −0.0009 meV per magnetic atom, in place of −0.0022.", "In its projected form, r²SCAN sees the spin density only along the direction that is being tested, so a tilt of the spins away from that direction has no exchange field.", "The finest k-mesh has 384 points, with a smearing of 0.05 eV. The directions are compared by their free energies at that smearing. The PAW data and the cutoff, of 594 eV, are the defaults of the DFT code."]}, "run_times": {"this_property": ["r²SCAN single point (20 atoms, 48 k-points, spin-polarised): 74 s on 8 vCPUs (Intel Xeon).", "NumPy and SciPy, dipolar sum over the spin density: 23 s on 8 vCPUs (Intel Xeon).", "r²SCAN single point with force-theorem magnetic anisotropy, continued from the converged state, 2 runs (20 atoms, 48 k-points, spin-polarised): 3.7 min and 17 min (384-point k-mesh for the non-self-consistent bands) on 8 vCPUs (Intel Xeon).", "Together these used 3.0 vCPU-hours."]}}